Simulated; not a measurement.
{"formula": "AgBi2GeTe4", "space_group": "P2/m", "property": "relaxed structure and formation energy", "method": {"name": "r²SCAN+rVV10", "program": "our DFT code", "known_error": "On compounds with a large volume per atom in our tests, it missed measured formation enthalpies by 0.06 eV per atom and volumes by 1.7% on average. Its competing phases and elements may have used any of our builds. Put on one zero, their energies agreed within 0.13 meV per atom in nine of ten, but about one magnetic run in fifty ended in another state."}, "notes": ["A learned potential took the relaxation's first steps, and DFT finished it. No distortion of lower symmetry was looked for, except any that an order of spins or orbitals brings, so the crystal may be unstable against one.", "The values with spin–orbit coupling rest on a further run, with no atom moved. All the others leave it out. In our tests on six compounds, our DFT code and VASP differed by 0.01 eV per atom on average in the coupling's effect on the formation energy.", "The hull is built from a list of measured and predicted phases of these elements, in the same method. Most of those were relaxed by a learned potential and then loosely by DFT, which in a few left the potential's cell as it was.", "In our tests the cohesive energies of 22 transition metals missed by 0.4 eV per atom on average, and a compound carries its elements' errors in proportion.", "Without spin–orbit coupling, which lowers free atoms of Tl, Pb, Bi and Po, the cohesive energy is too high.", "A label such as Bi1 counts that element's sites, in the structure's order.", "Our list of phases has no other structure of this formula, so none was compared."], "values": {"formation_energy_eV_per_atom": -0.096, "energy_above_hull_meV_per_atom": 98, "cohesive_energy_eV_per_atom": 2.89, "band_gap_eV": 0.0, "states_at_fermi_level_per_eV_per_atom": null, "unenhanced_sommerfeld_coefficient_mJ_per_K2_per_mol_of_atoms": null, "density_g_per_cm3": 7.89, "volume_Å3_per_atom": 29.18, "magnetic_order": "none", "formation_energy_with_spin_orbit_eV_per_atom": -0.081, "band_gap_with_spin_orbit_eV": 0.0, "states_at_fermi_level_with_spin_orbit_per_eV_per_atom": null, "dimensions_of_bonding": 3, "is_polar": false, "nearest_neighbours_Å": {"Ag–Te": 2.98, "Ge–Te": 2.98, "Bi–Te": 3.16}, "neighbours": {"Ag": "6 Te (2 at 2.98 and 4 at 3.01 Å) [AgTe₆ octahedron, angles 87 to 93°]", "Bi1": "6 Te (2 at 3.16 and 4 at 3.18 Å) [BiTe₆ octahedron, angles 86 to 94°]", "Bi2": "6 Te at 3.16 Å [BiTe₆ octahedron, angles 87 to 93°]", "Ge": "6 Te (2 at 2.98 and 4 at 2.99 Å) [GeTe₆ octahedron, angles 87 to 93°]", "Te1": "1 Ag at 2.98 Å, 2 Ge at 2.99 Å and 3 Bi (1 at 3.16 and 2 at 3.18 Å)", "Te2": "1 Ge at 2.98 Å, 2 Ag at 3.01 Å and 3 Bi at 3.16 Å"}, "lowest_mixture_of_other_formulas": [{"formula": "Bi2Te3", "space_group": "R-3m", "share_of_atoms": 0.521, "formation_energy_eV_per_atom": -0.268, "structure_is_from": "the Materials Project"}, {"formula": "BiGeTe3", "space_group": "P-31m", "share_of_atoms": 0.208, "formation_energy_eV_per_atom": -0.189, "structure_is_by_analogy": true}, {"formula": "Ag2Te", "space_group": "P2_1/c", "share_of_atoms": 0.188, "formation_energy_eV_per_atom": -0.081, "structure_is_from": "the Materials Project"}, {"formula": "Ge", "share_of_atoms": 0.083}], "energy_above_that_mixture_meV_per_atom": 98}, "structure": {"cell": {"a": 7.527, "b": 4.345, "c": 7.548, "beta": 109.01}, "sites": [["Ag", "1a", 0, 0, 0], ["Bi", "1f", 0, 0.5, 0.5], ["Bi", "1g", 0.5, 0, 0.5], ["Ge", "1e", 0.5, 0.5, 0], ["Te", "2m", 0.2578, 0, 0.772], ["Te", "2n", 0.2455, 0.5, 0.2308]], "relaxed_in": "r²SCAN+rVV10", "before_relaxation": {"source": "a calculated one from the Alexandria database", "space_group": "P2/m", "cell": {"a": 7.64, "b": 4.371, "c": 7.644, "beta": 109.08}, "sites": [["Ag", "1a", 0, 0, 0], ["Bi", "1f", 0, 0.5, 0.5], ["Bi", "1g", 0.5, 0, 0.5], ["Ge", "1e", 0.5, 0.5, 0], ["Te", "2m", 0.2586, 0, 0.7701], ["Te", "2n", 0.2449, 0.5, 0.2308]]}}, "notes_on_the_results": {"notes": ["Through its 6 Te, Ag shares edges with 2 Ag, 6 Bi and 4 Ge, and corners with 6 Bi. Through its 6 Te, Bi1 shares edges with 4 Ag, 6 Bi and 2 Ge, and corners with 6 Ge. Through its 6 Te, Bi2 shares edges with 2 Ag, 6 Bi and 4 Ge, and corners with 6 Ag. Through its 6 Te, Ge shares edges with 4 Ag, 6 Bi and 2 Ge, and corners with 6 Bi.", "The formation energy is relative to fcc Ag, rhombohedral Bi, diamond Ge and trigonal Te.", "No lower state came from starting with parallel or opposed spins. The first, coarse run had moments, which died in the relaxation.", "No value is given for the states at the Fermi level or the Sommerfeld coefficient, since the k-mesh may be too coarse for them."]}, "run_times": {"relaxation_and_ground_state": ["The learned potential PET-MAD, first guess at the structure, which DFT may not use (8 atoms): 14 s on 4 vCPUs (AMD EPYC).", "Our DFT code, r²SCAN+rVV10 single point, 2 runs (8 atoms): 9 s (128 k-points, light settings) and 15 s (48 k-points, spin-polarised) on 4 vCPUs (AMD EPYC).", "Our DFT code, r²SCAN+rVV10 single point, 8 runs: from 8 s (8 atoms, 128 k-points, spin-polarised, light settings) to 58 s (16 atoms, 64 k-points, spin-polarised, light settings) on 16 vCPUs, summing to 3.0 min.", "Our DFT code, r²SCAN+rVV10 relaxation, 3 runs (8 atoms, 5 steps): from 19 s (384 k-points) to 26 s (144 k-points, spin-polarised) on 16 vCPUs (AMD EPYC), summing to 70 s.", "Our DFT code, r²SCAN+rVV10 single point with band energies (8 atoms, 210 k-points, bands at 274 k-points): 13 s on 16 vCPUs (AMD EPYC).", "Our DFT code, r²SCAN+rVV10 single point with density of states (8 atoms, 80 k-points, 640-point k-mesh for the density of states): 10 s on 16 vCPUs (AMD EPYC).", "Our DFT code, r²SCAN+rVV10+SOC single point with density of states (8 atoms, 80 k-points, 640-point k-mesh for the density of states): 38 s on 16 vCPUs (AMD EPYC).", "Together these used 86 vCPU-minutes."]}}